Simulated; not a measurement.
{"formula": "YRuGa3", "space_group": "Pm-3m", "property": "relaxed structure and formation energy", "method": {"name": "r²SCAN", "program": "dft", "known_error": "On alloys and other crystals with few anions or none in our tests, it missed measured formation enthalpies by 0.05 eV per atom and volumes by 1.5% on average. Its competing phases and elements may have used one too. Put on one zero, their energies agreed within 0.13 meV per atom in nine of ten, but about one magnetic run in fifty ended in another state."}, "notes": ["A learned potential took the relaxation's first steps, and DFT finished it. No distortion of lower symmetry was looked for, except any that an order of spins or orbitals brings, so the crystal may be unstable against one.", "The hull is built from a list of measured and predicted phases of these elements, in the same method. Most of those were relaxed by a learned potential and then loosely by DFT, which in a few left the potential's cell as it was.", "In our tests the cohesive energies of 22 transition metals missed by 0.4 eV per atom on average, and a compound carries its elements' errors in proportion.", "The states at the Fermi level are averaged over about 0.1 eV.", "A label such as Ga1 counts that element's sites, in the structure's order.", "Our list of phases has no other structure of this formula, so none was compared."], "values": {"formation_energy_eV_per_atom": -0.631, "energy_above_hull_meV_per_atom": 12, "cohesive_energy_eV_per_atom": 4.42, "band_gap_eV": 0.0, "states_at_fermi_level_per_eV_per_atom": 0.33, "unenhanced_sommerfeld_coefficient_mJ_per_K2_per_mol_of_atoms": 0.79, "density_g_per_cm3": 7.63, "volume_Å3_per_atom": 17.37, "magnetic_order": "none", "dimensions_of_bonding": 3, "is_polar": false, "nearest_neighbours_Å": {"Ru–Ga": 2.65, "Y–Ga": 2.95}, "neighbours": {"Y": "10 Ga (8 at 2.95 and 2 at 3.19 Å) and 4 Ru at 3.19 Å", "Ru": "8 Ga at 2.65 Å and 4 Y at 3.19 Å [cuboctahedron]", "Ga1": "6 Y at 3.19 Å and 8 Ga at 3.22 Å", "Ga2": "3 Ru at 2.65 Å, 4 Ga (3 at 2.67 and 1 at 3.22 Å) and 3 Y at 2.95 Å"}, "lowest_mixture_of_other_formulas": [{"formula": "Y2Ru5Ga9", "space_group": "I4/mmm", "share_of_atoms": 0.64, "formation_energy_eV_per_atom": -0.569, "structure_is_by_analogy": true}, {"formula": "YGa2", "space_group": "P6/mmm", "share_of_atoms": 0.36, "formation_energy_eV_per_atom": -0.773, "structure_is_from": "the Materials Project"}], "energy_above_that_mixture_meV_per_atom": 12}, "structure": {"cell": {"a": 6.387}, "sites": [["Y", "3c", 0, 0.5, 0.5], ["Ru", "3d", 0.5, 0, 0], ["Ga", "1b", 0.5, 0.5, 0.5], ["Ga", "8g", 0.2091, 0.2091, 0.2091]], "relaxed_in": "r²SCAN", "before_relaxation": {"source": "a calculated one from the Materials Project", "space_group": "Pm-3m", "cell": {"a": 6.389}, "sites": [["Y", "3c", 0, 0.5, 0.5], ["Ru", "3d", 0.5, 0, 0], ["Ga", "1b", 0.5, 0.5, 0.5], ["Ga", "8g", 0.2083, 0.2083, 0.2083]]}}, "notes_on_the_results": {"notes": ["The formation energy is relative to hcp Y (ferromagnetic in r²SCAN, unlike the real metal; the moments lower it by about 40 meV per atom), hcp Ru and α-Ga.", "The relaxed crystal is itself among the listed phases, one from the Materials Project, and the Materials Project or the COD lists a sample in its space group.", "No lower state came from starting with parallel or opposed spins."]}, "run_times": {"relaxation_and_ground_state": ["r²SCAN single point, 7 runs (15 atoms): from 8 s (128 k-points, light settings) to 27 s (500 k-points) on 4 vCPUs (Intel Xeon), summing to 1.9 min.", "r²SCAN single point, 2 runs (30 atoms, spin-polarised, light settings): 13 s (4×4×4 k-mesh) and 18 s (64 k-points) on 16 vCPUs (AMD EPYC).", "r²SCAN relaxation (15 atoms, 128 k-points, 5 steps): 15 s on 4 vCPUs (Intel Xeon).", "r²SCAN single point with band energies (15 atoms, 256 k-points, bands at 44 k-points): 9 s on 16 vCPUs (Intel Xeon).", "Together these used 19 vCPU-minutes."]}}